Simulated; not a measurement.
{"material": "amorphous Al₇₈Si₁₆B₆ oxynitride with 35% N", "family": "silicate glasses and oxynitrides", "design": {"base": "Al", "second": "Si", "second_percent": 16, "third": "B", "third_percent": 6, "fourth": null, "fourth_percent": 0, "nitrogen": 35}, "nominal_atomic_percent": {"Al": 33.27, "B": 2.56, "N": 20.07, "O": 37.28, "Si": 6.82}, "method": "One cell of this glass, which learned potentials quenched from the melt and DFT then relaxed. One cell's values scatter about the glass's. Springs kept the hot anions from pairing. So fast a quench leaves more disorder than a real glass has, and the composition may really crystallise or unmix. VASP then calculated the cells in r²SCAN+rVV10 at one k-point, without spin. A cell counts as relaxed if no force is over 0.15 eV/Å. A learned potential proposes how the ions follow a strain or a field, and directions in which it slides are pinned. That can leave one cell's modulus a fifth too high. The moduli are Voigt's averages, an upper bound. Neighbours are counted within 1.32 times the cation's usual distance to its three nearest anions, and their means are over the cations. The mean bond length averages each kind of bond's median. The formation energy is from the elements' crystals and molecules, whose runs had their own cutoff and k-meshes, with no correction. The electrons' responses are plain r²SCAN's. The spectrum is of independent electrons on a finer mesh, with the empty bands raised by HSE06's shift. Tauc's line is fitted where α is 30,000 to 200,000 per cm, and no gap is given where it ends well below the cells' lowest transitions. The index is at 633 nm, from ε∞ in a finite field, with that spectrum's dispersion.", "check_against_measurements": {"summary": "Against measurements on dense films and bulk glasses of oxides and oxynitrides, this method's mean error, and its root-mean-square error in a change, were: density 1% low and 5% (45 cases); Young's modulus 18% low and 21% (29 cases); index 1% high and 3% (34 cases); dielectric constant κ 3% low and 37% (76 cases); Tauc gap 13% low and 23% (31 cases, and 1 with no value). Over amorphous materials of all sorts, they were 1% high and 2% for 50 bond lengths, and 1% high and 13% for 53 coordination numbers. No formation energy or thermal conductivity was compared.", "properties": {"density": {"bar": "met", "least_change_taken_as_resolved": "12%"}, "Young's modulus": {"bar": "missed, with an error in a change of 21% (23% among films), against a bar of 11% and 64% for predicting no change", "least_change_taken_as_resolved": "26%"}, "refractive index": {"bar": "missed, with an error in a change of 4.1% among films, against a bar of 3.5% and 19% for predicting no change", "least_change_taken_as_resolved": "7%"}, "dielectric constant κ": {"bar": "missed, with an error in a change of 37% (45% among films), against a bar of 15% and 90% for predicting no change", "least_change_taken_as_resolved": "45%"}, "Tauc gap": {"bar": "missed, with an error in a change of 23%, against a bar of 9% and 39% for predicting no change", "least_change_taken_as_resolved": "26%"}, "mean bond length": {"bar": "missed, with an error in a change of 2.7% among films, against a bar of 2% and 22% for predicting no change", "least_change_taken_as_resolved": "4%"}, "mean coordination number": {"bar": "missed, with an error in a change of 13% (15% among films), against a bar of 10% and 69% for predicting no change", "least_change_taken_as_resolved": "17%"}}}, "atoms_in_the_cell": {"Al": 35, "B": 2, "N": 21, "O": 38, "Si": 7}, "density_g_per_cm3": 3.003, "youngs_modulus_gpa": 184.343, "mean_coordination": 4.205, "mean_bond_length_angstrom": 1.8, "formation_energy_ev_per_atom": -2.428, "static_dielectric_constant": 7.985, "refractive_index": 1.795, "tauc_gap_ev": 4.865, "bulk_modulus_gpa": 136.75, "shear_modulus_gpa": 72.273, "electronic_dielectric_constant": 3.152, "hse06_gap_between_levels_at_gamma_ev": 3.759, "failures": [], "structure_from_the_learned_potential": {"cubic_cell_side_angstrom": 10.461, "positions_angstrom": {"Al": [[1.345, 0.941, 4.859], [1.369, 9.039, 5.752], [0.732, 0.019, 8.234], [6.522, 3.093, 2.576], [3.14, 3.939, 5.602], [3.819, 3.315, 9.662], [1.877, 2.742, 2.968], [3.033, 10.441, 2.378], [6.593, 7.513, 5.829], [4.41, 8.776, 4.904], [6.472, 2.49, 8.329], [6.834, 2.702, 5.449], [0.8, 4.087, 0.571], [2.397, 5.001, 8.329], [0.293, 3.629, 5.968], [6.223, 5.693, 0.923], [5.012, 5.846, 3.753], [4.38, 1.403, 4.586], [2.111, 0.391, 10.317], [3.142, 1.181, 7.367], [7.155, 10.157, 4.725], [5.316, 0.958, 0.433], [9.915, 1.608, 0.554], [8.372, 4.838, 7.007], [10.095, 6.643, 5.057], [5.663, 8.276, 10.239], [5.713, 8.533, 2.646], [1.866, 5.608, 3.047], [7.614, 0.189, 1.562], [7.743, 6.875, 8.633], [0.076, 9.767, 2.527], [7.945, 4.901, 3.692], [0.143, 6.485, 7.733], [7.955, 10.216, 8.767], [5.402, 4.984, 7.009]], "B": [[3.79, 6.953, 1.383], [3.826, 4.578, 1.61]], "N": [[8.17, 1.322, 5.053], [0.547, 5.444, 1.754], [9.189, 5.718, 8.787], [9.319, 0.8, 2.319], [8.95, 6.339, 3.646], [6.888, 6.136, 7.089], [4.233, 8.17, 9.091], [1.671, 0.345, 6.586], [1.785, 6.657, 8.48], [7.851, 8.825, 5.73], [1.798, 9.387, 9.227], [0.278, 2.416, 4.39], [9.555, 10.408, 7.395], [10.457, 7.935, 6.398], [7.37, 1.143, 7.672], [6.296, 4.91, 2.783], [5.178, 7.331, 1.33], [5.648, 7.481, 4.223], [3.567, 5.829, 2.404], [10.062, 5.301, 6.275], [2.792, 1.255, 3.672]], "O": [[3.642, 2.279, 5.973], [2.159, 4.202, 4.138], [8.412, 0.462, 10.378], [7.672, 3.788, 8.502], [9.636, 2.691, 6.965], [6.405, 9.274, 8.78], [4.475, 5.101, 5.424], [7.111, 9.654, 3.0], [2.166, 4.164, 9.883], [0.523, 1.056, 9.724], [5.881, 3.253, 6.843], [2.83, 8.358, 5.326], [2.762, 7.339, 0.586], [9.985, 8.218, 1.953], [1.495, 10.199, 1.57], [3.655, 0.644, 0.826], [7.737, 4.211, 5.356], [6.814, 6.894, 10.074], [5.699, 2.509, 4.098], [0.861, 2.552, 1.5], [0.943, 6.888, 3.827], [6.088, 9.814, 0.735], [1.879, 4.041, 6.839], [4.138, 9.289, 3.042], [5.362, 10.445, 4.96], [8.304, 3.169, 3.074], [3.245, 3.413, 1.9], [5.376, 2.276, 9.687], [6.445, 1.656, 1.615], [9.727, 3.38, 10.286], [2.926, 1.848, 8.989], [7.573, 4.596, 0.509], [4.489, 0.162, 7.609], [4.141, 4.559, 8.238], [4.677, 4.605, 0.505], [0.605, 9.87, 4.257], [5.188, 8.351, 6.556], [8.633, 8.382, 8.352]], "Si": [[10.163, 6.721, 2.518], [8.769, 1.328, 6.776], [8.583, 4.423, 9.733], [2.575, 7.901, 9.404], [4.961, 9.152, 7.947], [9.233, 1.9, 3.688], [9.1, 8.87, 6.811]]}}, "structure_relaxed_by_dft": {"cubic_cell_side_angstrom": 10.451, "positions_angstrom": {"Al": [[1.349, 0.95, 4.861], [1.375, 9.028, 5.74], [0.737, 0.027, 8.229], [6.51, 3.091, 2.563], [3.129, 3.938, 5.597], [3.817, 3.316, 9.67], [1.88, 2.743, 2.959], [3.025, 10.421, 2.372], [6.596, 7.504, 5.823], [4.418, 8.764, 4.89], [6.45, 2.48, 8.313], [6.824, 2.701, 5.441], [0.792, 4.084, 0.567], [2.396, 4.996, 8.326], [0.284, 3.638, 5.971], [6.218, 5.687, 0.935], [5.004, 5.843, 3.76], [4.376, 1.398, 4.588], [2.11, 0.399, 10.308], [3.139, 1.181, 7.367], [7.152, 10.144, 4.714], [5.311, 0.949, 0.429], [9.914, 1.608, 0.555], [8.37, 4.821, 7.008], [10.077, 6.642, 5.049], [5.665, 8.263, 10.229], [5.714, 8.533, 2.622], [1.862, 5.611, 3.042], [7.614, 0.188, 1.557], [7.729, 6.869, 8.628], [0.067, 9.758, 2.526], [7.932, 4.895, 3.692], [0.133, 6.492, 7.736], [7.958, 10.204, 8.753], [5.395, 4.981, 7.006]], "B": [[3.789, 6.953, 1.385], [3.828, 4.576, 1.613]], "N": [[8.161, 1.319, 5.044], [0.55, 5.45, 1.741], [9.174, 5.703, 8.781], [9.311, 0.807, 2.323], [8.935, 6.335, 3.634], [6.884, 6.129, 7.084], [4.233, 8.153, 9.077], [1.67, 0.339, 6.58], [1.781, 6.653, 8.474], [7.859, 8.813, 5.715], [1.799, 9.382, 9.217], [0.278, 2.424, 4.393], [9.544, 10.4, 7.403], [0.012, 7.93, 6.39], [7.349, 1.134, 7.652], [6.279, 4.905, 2.789], [5.176, 7.322, 1.327], [5.655, 7.481, 4.209], [3.566, 5.827, 2.404], [10.044, 5.31, 6.276], [2.789, 1.252, 3.668]], "O": [[3.625, 2.273, 5.969], [2.161, 4.199, 4.125], [8.419, 0.444, 10.373], [7.649, 3.776, 8.502], [9.611, 2.698, 6.957], [6.41, 9.254, 8.771], [4.467, 5.097, 5.419], [7.111, 9.648, 2.992], [2.158, 4.156, 9.875], [0.527, 1.064, 9.714], [5.871, 3.254, 6.829], [2.84, 8.345, 5.322], [2.756, 7.349, 0.59], [9.96, 8.218, 1.941], [1.483, 10.196, 1.568], [3.652, 0.64, 0.827], [7.736, 4.204, 5.353], [6.827, 6.892, 10.084], [5.69, 2.5, 4.088], [0.856, 2.556, 1.506], [0.936, 6.891, 3.817], [6.079, 9.798, 0.739], [1.871, 4.047, 6.834], [4.132, 9.272, 3.033], [5.361, 10.429, 4.952], [8.293, 3.171, 3.068], [3.25, 3.401, 1.895], [5.366, 2.269, 9.677], [6.445, 1.652, 1.604], [9.71, 3.374, 10.281], [2.925, 1.844, 8.99], [7.561, 4.587, 0.522], [4.489, 0.16, 7.597], [4.14, 4.558, 8.238], [4.67, 4.607, 0.496], [0.603, 9.87, 4.255], [5.193, 8.34, 6.544], [8.641, 8.357, 8.338]], "Si": [[10.149, 6.717, 2.508], [8.756, 1.325, 6.771], [8.565, 4.415, 9.728], [2.571, 7.895, 9.397], [4.962, 9.136, 7.936], [9.226, 1.905, 3.686], [9.106, 8.861, 6.8]]}}, "run_times": ["melt and quench on the learned potential PET-MAD-S 1.6 (with VASP's single points, to correct its pressure), 6 runs (101 to 103 atoms): 2,644 to 10,735 s each on 4 vCPUs (AMD EPYC, Intel Xeon).", "r²SCAN+rVV10 relaxation in VASP, 6 runs (101 to 103 atoms): 169 to 399 s each on 16 vCPUs (AMD EPYC, Intel Xeon).", "r²SCAN response to a field in VASP, 4 runs (101 to 103 atoms): 342 to 1,022 s each on 16 vCPUs (AMD EPYC, Intel Xeon).", "r²SCAN+rVV10 force constants in VASP, 4 runs (101 to 103 atoms): 384 to 441 s each on 16 vCPUs (AMD EPYC, Intel Xeon).", "r²SCAN+rVV10 elastic constants in VASP, 6 runs (101 to 103 atoms): 538 to 1,034 s each on 16 vCPUs (AMD EPYC, Intel Xeon).", "HSE06 levels in VASP, 4 runs (101 to 103 atoms): 72 to 126 s each on 16 vCPUs (AMD EPYC, Intel Xeon).", "r²SCAN optical spectrum in VASP, 4 runs (101 to 103 atoms): 273 to 388 s each on 16 vCPUs (AMD EPYC, Intel Xeon)."]}